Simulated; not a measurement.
{"material": "amorphous Ta₀.₈Sc₀.₂O₂.₃ on 4H-SiC", "family": "amorphous insulators on GaN and silicon carbide", "design": {"channel": "4H-SiC", "host": "Ta", "guest": "Sc", "share": 0.2, "nitrogen": 0}, "what": "one cell of amorphous Ta₀.₈Sc₀.₂O₂.₃", "formula": "Sc6Ta24O69", "method": "Quenched from the melt with the learned potential PET-MAD, which also gave the vibrations, and relaxed with its cell in r²SCAN (our DFT code). The gap with vibrations is from one snapshot, so its difference from the gap at rest is noisy. A gap is at Γ. It passes over one filled level for every 20 anions, and up to as many empty ones that are spread over fewer than ten atoms. The optical permittivity is from r²SCAN in VASP.", "check_against_measurements": {"summary": "Barriers for holes were compared with 18 photoemission values from three groups, mostly of simple oxides on GaN. A change of insulator within one group's values was 0.63 eV off, against 1.03 eV for predicting no change, but among the metal oxides alone it was hardly better than predicting no change. Barriers for electrons failed the same check (1.6 eV off, no better than no change), and oxynitrides, the interface's own dipole and the other properties are unchecked.", "properties": {"barrier for holes": {"bar": "missed, with an error in a change of 0.63 eV, where 0.5 was allowed and predicting no change gives 1.03", "least_change_taken_as_resolved": "0.65 eV"}}, "failed": {"barrier for electrons": "an error in a change of 1.63 eV, against a bar of 0.50 and 1.60 for predicting no change"}}, "known_limit": "Against 12 measured cases on GaN and SiC, ten of this method's conduction edges were within about 0.8 eV, as often high as low. MgO's was about 3 eV too low, and that of an oxide of Al and Ti 1.5 eV too high. So a change in the barrier for electrons between insulators was no better than predicting none.", "caveats": ["By our own rule, a cell is partly crystallised if its cations' strongest Bragg peak is over half a perfect crystal's. Glassy ones have 0.15 to 0.4 of it, and some lie between.", "The hybrid's gaps of these glasses can miss those of real films by about 2 eV either way. Silica's is 9.9 eV against a measured 8.9 (Afanas'ev and Stesmans, 2000), and MgO's barriers on GaN are 2.3 eV for holes and 0.1 for electrons, against a measured 1.2 and 2.8 (Supardan and colleagues, 2019)."], "quench_ps": 13.8, "partly_crystallised": false, "density_g_cm3": 6.628, "optical_permittivity_zz": 3.968, "gap_ev": {"r2scan": 4.082, "hse06": 5.158, "dielectric_dependent_pbe0": 5.947, "dielectric_dependent_pbe0_with_vibrations": 5.971}, "cations": {"Sc": {"anions_around": 5.5, "median_bond_angstrom": 2.096}, "Ta": {"anions_around": 5.458, "median_bond_angstrom": 1.949}}, "largest_force_left_ev_angstrom": 0.053, "structure_from_learned_potential": {"lattice_angstrom": [[11.387, 0.0, 0.0], [0.0, 11.387, 0.0], [0.0, 0.0, 11.387]], "sites_fractional": [["O", 0.4441, 0.1606, 0.2352], ["Ta", 0.7181, 0.8724, 0.3423], ["Ta", 0.1415, 0.7328, 0.6326], ["Ta", 0.9073, 0.2289, 0.3436], ["O", 0.9501, 0.4091, 0.8571], ["O", 0.7719, 0.0485, 0.6568], ["O", 0.8333, 0.9428, 0.4339], ["Ta", 0.9315, 0.1448, 0.0306], ["Sc", 0.2375, 0.7169, 0.9084], ["O", 0.0725, 0.5887, 0.5893], ["O", 0.0568, 0.8664, 0.5992], ["O", 0.2319, 0.4641, 0.4482], ["Ta", 0.0076, 0.5734, 0.8999], ["Ta", 0.4285, 0.9985, 0.2828], ["O", 0.0883, 0.0448, 0.3903], ["O", 0.4989, 0.3649, 0.4425], ["O", 0.9553, 0.5315, 0.3941], ["O", 0.2555, 0.0096, 0.6261], ["Ta", 0.4913, 0.221, 0.8553], ["O", 0.5859, 0.9718, 0.3507], ["Ta", 0.3587, 0.6918, 0.3967], ["Sc", 0.9128, 0.9623, 0.5881], ["O", 0.4991, 0.3792, 0.8493], ["O", 0.6069, 0.3471, 0.2209], ["O", 0.8129, 0.2985, 0.6826], ["O", 0.8597, 0.736, 0.2876], ["O", 0.0399, 0.3047, 0.3961], ["O", 0.4838, 0.9184, 0.651], ["O", 0.7938, 0.1947, 0.4616], ["Ta", 0.9724, 0.2871, 0.7552], ["O", 0.5612, 0.1516, 0.5552], ["O", 0.835, 0.2809, 0.0587], ["Ta", 0.704, 0.8242, 0.0234], ["O", 0.2839, 0.746, 0.7204], ["O", 0.9444, 0.1188, 0.2227], ["O", 0.0626, 0.036, 0.0616], ["O", 0.6121, 0.6948, 0.008], ["Ta", 0.0982, 0.9981, 0.2184], ["O", 0.7331, 0.5401, 0.2469], ["O", 0.2636, 0.6306, 0.2649], ["O", 0.9176, 0.1543, 0.8562], ["O", 0.7105, 0.8811, 0.1777], ["Ta", 0.7117, 0.1887, 0.6102], ["O", 0.3975, 0.8323, 0.3358], ["O", 0.645, 0.9225, 0.905], ["O", 0.0103, 0.1179, 0.6187], ["Sc", 0.9635, 0.7191, 0.1351], ["O", 0.8584, 0.774, 0.0095], ["O", 0.4763, 0.5783, 0.3231], ["Sc", 0.5268, 0.5425, 0.9415], ["O", 0.5589, 0.2112, 0.0178], ["O", 0.8393, 0.3457, 0.2675], ["Ta", 0.4019, 0.9251, 0.975], ["O", 0.0864, 0.6708, 0.0148], ["O", 0.3758, 0.055, 0.4368], ["O", 0.3454, 0.6232, 0.0131], ["O", 0.0702, 0.2593, 0.0368], ["O", 0.1344, 0.2626, 0.811], ["O", 0.7015, 0.4988, 0.4626], ["Ta", 0.0746, 0.4553, 0.4888], ["O", 0.8189, 0.028, 0.0106], ["O", 0.6817, 0.4647, 0.0002], ["O", 0.6383, 0.1689, 0.7879], ["O", 0.9136, 0.537, 0.0609], ["O", 0.1854, 0.4512, 0.0909], ["Ta", 0.4223, 0.0572, 0.601], ["Ta", 0.4658, 0.738, 0.7035], ["Ta", 0.1513, 0.0963, 0.5355], ["O", 0.4059, 0.0705, 0.9117], ["O", 0.464, 0.4587, 0.0866], ["Sc", 0.3353, 0.3272, 0.4075], ["O", 0.4423, 0.6851, 0.545], ["O", 0.0584, 0.8454, 0.2164], ["Ta", 0.5886, 0.461, 0.3475], ["O", 0.0786, 0.6941, 0.7954], ["Ta", 0.8098, 0.6163, 0.3928], ["O", 0.6716, 0.7335, 0.4102], ["Ta", 0.7892, 0.4356, 0.1108], ["O", 0.4378, 0.8123, 0.863], ["O", 0.2347, 0.2303, 0.5157], ["Ta", 0.8011, 0.7203, 0.7042], ["O", 0.8493, 0.6844, 0.5524], ["O", 0.4052, 0.1795, 0.7151], ["O", 0.2234, 0.7301, 0.485], ["O", 0.2609, 0.0038, 0.2247], ["O", 0.3362, 0.2795, 0.9943], ["O", 0.2497, 0.8724, 0.9866], ["Ta", 0.1842, 0.336, 0.954], ["O", 0.6408, 0.7347, 0.7033], ["O", 0.154, 0.4924, 0.8769], ["O", 0.4706, 0.6005, 0.7828], ["Ta", 0.4724, 0.2891, 0.1309], ["Ta", 0.3144, 0.526, 0.1477], ["Sc", 0.7583, 0.037, 0.8424], ["O", 0.3444, 0.3705, 0.2389], ["O", 0.472, 0.9329, 0.1269], ["O", 0.0343, 0.364, 0.6187], ["O", 0.8538, 0.8696, 0.7394], ["O", 0.8605, 0.6146, 0.8128]]}, "structure_after_r2scan": {"lattice_angstrom": [[10.96, 0.39, -0.019], [0.39, 11.611, 0.05], [-0.019, 0.05, 11.268]], "sites_fractional": [["O", 0.4718, 0.1678, 0.2812], ["Ta", 0.7022, 0.8873, 0.3683], ["Ta", 0.139, 0.7079, 0.6252], ["Ta", 0.9136, 0.2205, 0.3441], ["O", 0.9149, 0.4247, 0.8411], ["O", 0.7599, 0.0646, 0.6342], ["O", 0.8284, 0.9337, 0.456], ["Ta", 0.9109, 0.1548, 0.0174], ["Sc", 0.2713, 0.7233, 0.9174], ["O", 0.1395, 0.5416, 0.6089], ["O", 0.0536, 0.8485, 0.5972], ["O", 0.2704, 0.4398, 0.4268], ["Ta", 0.9891, 0.5768, 0.8934], ["Ta", 0.4092, 0.0095, 0.2904], ["O", 0.0532, 0.0616, 0.383], ["O", 0.543, 0.3609, 0.4529], ["O", 0.9943, 0.5083, 0.4069], ["O", 0.2205, 0.0251, 0.616], ["Ta", 0.4671, 0.1992, 0.87], ["O", 0.5494, 0.9649, 0.3996], ["Ta", 0.3499, 0.6966, 0.3798], ["Sc", 0.9269, 0.975, 0.5938], ["O", 0.4936, 0.3535, 0.8388], ["O", 0.6451, 0.3574, 0.2295], ["O", 0.761, 0.3047, 0.6759], ["O", 0.9177, 0.7003, 0.2859], ["O", 0.0616, 0.2746, 0.4028], ["O", 0.4611, 0.9144, 0.6517], ["O", 0.774, 0.2083, 0.4443], ["Ta", 0.9327, 0.301, 0.7398], ["O", 0.511, 0.165, 0.5493], ["O", 0.8086, 0.2895, 0.0524], ["Ta", 0.7351, 0.8763, 0.0533], ["O", 0.2704, 0.7312, 0.7231], ["O", 0.9217, 0.121, 0.2082], ["O", 0.0477, 0.0354, 0.0466], ["O", 0.5957, 0.7924, 0.074], ["Ta", 0.0833, 0.01, 0.208], ["O", 0.7534, 0.539, 0.2575], ["O", 0.2706, 0.6252, 0.2385], ["O", 0.8872, 0.1604, 0.8472], ["O", 0.7438, 0.9284, 0.2146], ["Ta", 0.6764, 0.1996, 0.5909], ["O", 0.3645, 0.8458, 0.329], ["O", 0.6469, 0.9183, 0.9053], ["O", 0.9968, 0.1359, 0.6073], ["Sc", 0.0116, 0.7175, 0.1401], ["O", 0.872, 0.7801, 0.039], ["O", 0.4886, 0.5825, 0.3304], ["Sc", 0.52, 0.5008, 0.9132], ["O", 0.553, 0.1967, 0.0297], ["O", 0.8808, 0.3477, 0.258], ["Ta", 0.4623, 0.8923, 0.9879], ["O", 0.0965, 0.6768, 0.9802], ["O", 0.3217, 0.0977, 0.4387], ["O", 0.3597, 0.5882, 0.9955], ["O", 0.0462, 0.2572, 0.0336], ["O", 0.0983, 0.2587, 0.7996], ["O", 0.7269, 0.5113, 0.4778], ["Ta", 0.1198, 0.4256, 0.499], ["O", 0.7992, 0.0311, 0.0069], ["O", 0.6771, 0.4991, 0.0135], ["O", 0.6107, 0.1517, 0.7756], ["O", 0.9273, 0.5342, 0.0566], ["O", 0.1847, 0.4353, 0.0852], ["Ta", 0.3909, 0.0556, 0.6101], ["Ta", 0.4838, 0.7345, 0.6903], ["Ta", 0.1394, 0.1376, 0.5139], ["O", 0.4314, 0.0369, 0.9243], ["O", 0.4662, 0.4159, 0.0684], ["Sc", 0.3804, 0.289, 0.4233], ["O", 0.4365, 0.7001, 0.5307], ["O", 0.0776, 0.8558, 0.2148], ["Ta", 0.6163, 0.4731, 0.364], ["O", 0.0142, 0.6787, 0.7534], ["Ta", 0.8503, 0.6111, 0.4009], ["O", 0.6992, 0.7325, 0.3921], ["Ta", 0.7972, 0.4463, 0.1146], ["O", 0.4445, 0.7888, 0.8546], ["O", 0.2234, 0.2714, 0.5529], ["Ta", 0.8262, 0.7326, 0.7082], ["O", 0.8813, 0.6778, 0.556], ["O", 0.3692, 0.1549, 0.7363], ["O", 0.2037, 0.7067, 0.4642], ["O", 0.2464, 0.0439, 0.2211], ["O", 0.3101, 0.2553, 0.9533], ["O", 0.308, 0.8434, 0.0288], ["Ta", 0.1571, 0.3274, 0.9372], ["O", 0.6565, 0.7493, 0.6729], ["O", 0.1328, 0.4807, 0.8641], ["O", 0.502, 0.591, 0.758], ["Ta", 0.5147, 0.2816, 0.1636], ["Ta", 0.3189, 0.4986, 0.1389], ["Sc", 0.7455, 0.0335, 0.8218], ["O", 0.3708, 0.361, 0.2447], ["O", 0.4805, 0.9737, 0.1494], ["O", 0.9903, 0.3693, 0.6069], ["O", 0.8523, 0.8875, 0.7417], ["O", 0.8188, 0.6386, 0.8416]]}, "run_times": ["r²SCAN and HSE06 on the channel's crystal in our DFT code (8 atoms): 8 s on 16 vCPUs (Intel Xeon).", "melt, quench and vibrations of the glass with PET-MAD, 6 runs (99 atoms): 1,970 to 3,091 s each on 4 vCPUs (AMD EPYC).", "r²SCAN relaxation of the glass in our DFT code, 6 runs (99 atoms): 125 to 1,124 s each on 16 vCPUs (AMD EPYC, Intel Xeon).", "levels of the glass in our DFT code, once with HSE06 and twice with dielectric-dependent PBE0, 6 runs (99 atoms): 198 to 1,037 s each on 16 vCPUs (AMD EPYC, Intel Xeon).", "melt and quench of the insulator on the channel with PET-MAD, 10 runs (279 atoms): 1,355 to 2,240 s each on 16 vCPUs (AMD EPYC).", "r²SCAN relaxation of the stack in our DFT code, 10 runs (375 atoms): 198 to 651 s each on 16 vCPUs (AMD EPYC, Intel Xeon)."]}